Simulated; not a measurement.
{"formula": "AgGa4", "space_group": "Imma", "property": "Bader charges", "method": {"name": "r²SCAN, with Bader's analysis of the density", "program": "our DFT code", "known_error": "In our tests on over 100 crystals, our DFT code's and VASP's mean charges of an element differed by 0.01 e in the median, and by about 0.3 e at most, in perchlorates, where our DFT code's match a calculation with all the electrons."}, "notes": ["A Bader charge is not an oxidation state: in a salt it's usually smaller, and in an alloy it also counts how the atoms share the space.", "Our own script averages the atoms' charges, and gives any maximum of the density on a bond between two like atoms of a non-metal or metalloid to those atoms.", "Electrons between the atoms, as in an electride, count as an atom's unless the density has a maximum there."], "structure": {"cell": {"a": 3.168, "b": 5.499, "c": 20.279}, "sites": [["Ag", "4e", 0, 0.25, 0.4014], ["Ga", "4a", 0, 0, 0], ["Ga", "4e", 0, 0.25, 0.6011], ["Ga", "8h", 0, 0.001, 0.1957]], "relaxed_in": "r²SCAN", "starting_structure": "a calculated one from the Alexandria database"}, "values": {"mean_charges_e": {"Ag": -0.21, "Ga": 0.05}, "mean_basin_volumes_Å3": {"Ag": 18.6, "Ga": 17.4}}, "ground_state": {"method": "r²SCAN", "program": "our DFT code", "energy_above_hull_meV_per_atom": 98, "magnetic_order": "none"}, "run_times": {"this_property": ["Our DFT code, r²SCAN single point with Bader charges (10 atoms, 560 k-points): 46 s on 4 vCPUs (AMD EPYC)."]}}